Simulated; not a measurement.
{"formula": "Ti4Ru3Ga", "space_group": "P4/mmm", "property": "Bader charges", "method": {"name": "r²SCAN, with Bader's analysis of the density", "program": "our DFT code", "known_error": "In our tests on over 100 crystals, our DFT code's and VASP's mean charges of an element differed by 0.01 e in the median, and by about 0.3 e at most, in perchlorates, where our DFT code's match a calculation with all the electrons."}, "notes": ["Sites are numbered by element in the order of the structure's list, and are given only where an element's atoms differ by 0.05 e or more.", "A Bader charge is not an oxidation state: in a salt it's usually smaller, and in an alloy it also counts how the atoms share the space.", "Our own script averages the atoms' charges, and gives any maximum of the density on a bond between two like atoms of a non-metal or metalloid to those atoms.", "Electrons between the atoms, as in an electride, count as an atom's unless the density has a maximum there."], "values": {"mean_charges_e": {"Ti": 1.36, "Ru": -1.48, "Ga": -1.0}, "charges_of_unlike_sites_e": {"Ti1": 1.44, "Ti2": 1.28}, "mean_basin_volumes_Å3": {"Ti": 9.7, "Ru": 20.0, "Ga": 18.7}}, "structure": {"cell": {"a": 3.092, "c": 12.266}, "sites": [["Ti", "2g", 0, 0, 0.1229], ["Ti", "2g", 0, 0, 0.3681], ["Ru", "1c", 0.5, 0.5, 0], ["Ru", "2h", 0.5, 0.5, 0.2488], ["Ga", "1d", 0.5, 0.5, 0.5]], "relaxed_in": "r²SCAN", "starting_structure": "a calculated one from the Alexandria database"}, "ground_state": {"method": "r²SCAN", "program": "our DFT code", "energy_above_hull_meV_per_atom": 46, "magnetic_order": "none"}, "run_times": {"this_property": ["Our DFT code, r²SCAN single point with Bader charges (8 atoms, 726 k-points): 23 s on 4 vCPUs (AMD EPYC)."]}}